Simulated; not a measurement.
{"formula": "Cu2ZrTeSe2", "space_group": "C2/m", "property": "relaxed structure and formation energy", "method": {"name": "r²SCAN", "program": "dft", "known_error": "On compounds other than oxides and halides in our tests, it missed measured formation enthalpies by 0.06 eV per atom and volumes by 1.6% on average. Its competing phases and elements may have used any of our builds. Put on one zero, their energies agreed within 0.13 meV per atom in nine of ten, but about one magnetic run in fifty ended in another state."}, "notes": ["A learned potential took the relaxation's first steps, and DFT finished it. No distortion of lower symmetry was looked for, except any that an order of spins or orbitals brings, so the crystal may be unstable against one.", "The values with spin–orbit coupling rest on a further run, with no atom moved. All the others leave it out.", "The hull is built from a list of measured and predicted phases of these elements, in the same method. Most of those were relaxed by a learned potential and then loosely by DFT, which in a few left the potential's cell as it was.", "In our tests the cohesive energies of 22 transition metals missed by 0.4 eV per atom on average, and a compound carries its elements' errors in proportion.", "A label such as Cu1 counts that element's sites, in the structure's order.", "Our list of phases has no other structure of this formula, so none was compared.", "r²SCAN puts Cu's and Ag's filled d levels too high, so such a compound's gap is typically 0.6 to 1.1 eV too narrow, and can close."], "caution": "Some of these results are doubtful; see the notes after them.", "values": {"formation_energy_eV_per_atom": -0.801, "energy_above_hull_meV_per_atom": 24, "cohesive_energy_eV_per_atom": 4.27, "band_gap_eV": 0.24, "gap_is_direct": false, "least_direct_gap_eV": 0.48, "density_g_per_cm3": 5.93, "volume_Å3_per_atom": 23.51, "magnetic_order": "none", "formation_energy_with_spin_orbit_eV_per_atom": -0.797, "band_gap_with_spin_orbit_eV": 0.2, "least_direct_gap_with_spin_orbit_eV": 0.44, "dimensions_of_bonding": 3, "is_polar": false, "nearest_neighbours_Å": {"Cu–Se": 2.44, "Zr–Se": 2.55, "Cu–Te": 2.57}, "neighbours": {"Cu1": "4 Se (2 at 2.44, 1 at 2.47 and 1 at 2.49 Å), 1 Cu at 2.66 Å and 2 Zr at 2.93 Å [CuSe₄ tetrahedron, angles 103 to 115°]", "Cu2": "1 Se at 2.45 Å, 3 Te (1 at 2.57 and 2 at 2.67 Å), 2 Cu at 2.62 Å and 1 Zr at 2.86 Å [CuSeTe₃ tetrahedron, angles 96 to 120°]", "Zr": "3 Se (1 at 2.55 and 2 at 2.65 Å), 3 Cu (1 at 2.86 and 2 at 2.93 Å) and 3 Te (2 at 3.06 and 1 at 3.13 Å) [ZrSe₃Te₃ octahedron, angles 74 to 104°]", "Te": "3 Cu (1 at 2.57 and 2 at 2.67 Å) and 3 Zr (2 at 3.06 and 1 at 3.13 Å)", "Se1": "2 Cu at 2.47 and 2.49 Å and 2 Zr at 2.65 Å", "Se2": "3 Cu (2 at 2.44 and 1 at 2.45 Å) and 1 Zr at 2.55 Å"}, "shortest_distances_of_other_pairs_Å": {"Zr–Zr": 3.98}, "lowest_mixture_of_other_formulas": [{"formula": "ZrSe2", "space_group": "P-3m1", "share_of_atoms": 0.5, "formation_energy_eV_per_atom": -1.577, "structure_is_from": "the Materials Project"}, {"formula": "Cu7Te4", "space_group": "P-3m1", "share_of_atoms": 0.458, "formation_energy_eV_per_atom": -0.081, "structure_is_from": "OQMD"}, {"formula": "Cu", "share_of_atoms": 0.042}], "energy_above_that_mixture_meV_per_atom": 24}, "structure": {"cell": {"a": 19.928, "b": 3.979, "c": 7.238, "beta": 100.6}, "sites": [["Cu", "4i", 0.0475, 0, 0.1553], ["Cu", "4i", 0.2877, 0, 0.5779], ["Zr", "4i", 0.3598, 0, 0.9583], ["Te", "4i", 0.2505, 0, 0.2188], ["Se", "4i", 0.077, 0, 0.8388], ["Se", "4i", 0.4124, 0, 0.662]], "relaxed_in": "r²SCAN", "before_relaxation": {"source": "a calculated one from the Open Quantum Materials Database", "space_group": "C2/m", "cell": {"a": 19.853, "b": 3.98, "c": 7.179, "beta": 99.04}, "sites": [["Cu", "4i", 0.0458, 0, 0.1597], ["Cu", "4i", 0.29, 0, 0.574], ["Zr", "4i", 0.3606, 0, 0.9547], ["Te", "4i", 0.249, 0, 0.2148], ["Se", "4i", 0.0792, 0, 0.837], ["Se", "4i", 0.4155, 0, 0.6527]]}}, "notes_on_the_results": {"notes": ["With a gap as narrow as this crystal's, r²SCAN can put the wrong valley lowest, as it does in Ge.", "Through its 4 Se, Cu1 shares edges with 1 Cu and 2 Zr, and corners with 4 Cu (Cu–Se–Cu 109 to 111°) and 2 Zr. Through its 3 Te and 1 Se, Cu2 shares a face with 1 Zr, edges with 2 Cu, and corners with 4 Cu (Cu–Te/Se–Cu 96 to 111°) and 7 Zr. Through its 3 Te and 3 Se, Zr shares a face with 1 Cu, edges with 2 Cu and 4 Zr, and corners with 9 Cu.", "The formation energy is relative to fcc Cu, ω-Zr (lower in r²SCAN than its usual form), trigonal Te and trigonal Se.", "No moments survive from a start with parallel spins.", "The band gap is indirect, from Γ to the zone-boundary point k = (0, 0, 0.5). The least direct gap lies at a point near k = (0.42, 0, 0.07). Here k is in the reciprocal axes of the conventional cell."]}, "run_times": {"relaxation_and_ground_state": ["The learned potential PET-MAD, first guess at the structure, which DFT may not use (12 atoms): 14 s on 4 vCPUs (AMD EPYC).", "r²SCAN single point, 6 runs (12 atoms): from 11 s (60 k-points, light settings) to 33 s (150 k-points) on 4 vCPUs (AMD EPYC), summing to 2.2 min.", "r²SCAN relaxation (12 atoms, 80 k-points, 6 steps): 14 s on 16 vCPUs (AMD EPYC).", "r²SCAN single point with band energies, 2 runs (12 atoms, 96 k-points): 15 s (bands at 138 k-points) and 20 s (bands at 39 k-points) on 16 vCPUs (AMD EPYC).", "r²SCAN single point with band energies, 2 runs (12 atoms, 96 k-points): 22 s (bands at 11 k-points) and 26 s (bands at 22 k-points) on 4 vCPUs (AMD EPYC).", "r²SCAN+SOC single point with band energies (12 atoms, 60 k-points, bands at 13 k-points): 24 s on 16 vCPUs (AMD EPYC).", "Together these used 33 vCPU-minutes."]}}